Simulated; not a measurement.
{"formula": "MgCoCrS4", "space_group": "Imma", "property": "relaxed structure and formation energy", "method": {"name": "r²SCAN", "program": "dft", "known_error": "On compounds other than oxides and halides in our tests, it missed measured formation enthalpies by 0.06 eV per atom and volumes by 1.6% on average. Its competing phases and elements may have used any of our builds. Put on one zero, their energies agreed within 0.13 meV per atom in nine of ten, but about one magnetic run in fifty ended in another state."}, "notes": ["A learned potential took the relaxation's first steps, and DFT finished it. No distortion of lower symmetry was looked for, except any that an order of spins or orbitals brings, so the crystal may be unstable against one.", "The hull is built from a list of measured and predicted phases of these elements, in the same method. Most of those were relaxed by a learned potential and then loosely by DFT, which in a few left the potential's cell as it was.", "In our tests the cohesive energies of 22 transition metals missed by 0.4 eV per atom on average, and a compound carries its elements' errors in proportion.", "A label such as S1 counts that element's sites, in the structure's order.", "Our list of phases has no other structure of this formula, so none was compared.", "The relaxed crystal is itself among the listed phases, one from the Materials Project.", "Its gap is called direct or indirect in the zone of the magnetic cell, which is twice as large as the crystal's primitive cell and folds its bands.", "r²SCAN can choose the wrong magnetic order, or give one to a crystal that really has none."], "caution": "Some of these results are doubtful; see the notes after them.", "structure": {"cell": {"a": 7.029, "b": 7.069, "c": 9.991}, "sites": [["Mg", "4e", 0, 0.25, 0.6246], ["Co", "4c", 0.25, 0.25, 0.25], ["Cr", "4a", 0, 0, 0], ["S", "8h", 0, 0.0373, 0.2403], ["S", "8i", 0.2283, 0.25, 0.0202]], "relaxed_in": "r²SCAN", "before_relaxation": {"source": "a calculated one from the Materials Project", "space_group": "Imma", "cell": {"a": 7.091, "b": 7.092, "c": 10.035}, "sites": [["Mg", "4e", 0, 0.25, 0.6246], ["Co", "4c", 0.25, 0.25, 0.25], ["Cr", "4a", 0, 0, 0], ["S", "8h", 0, 0.0402, 0.2389], ["S", "8i", 0.2266, 0.25, 0.0203]]}}, "values": {"formation_energy_eV_per_atom": -0.986, "energy_above_hull_meV_per_atom": 62, "cohesive_energy_eV_per_atom": 4.09, "band_gap_eV": 1.08, "gap_is_direct": false, "least_direct_gap_eV": 1.15, "density_g_per_cm3": 3.53, "volume_Å3_per_atom": 17.73, "magnetic_order": "antiferromagnetic", "kind_of_order_is_decided_in_this_method": true, "net_moment_μB_per_formula_unit": 0.0, "dimensions_of_bonding": 3, "is_polar": false, "nearest_neighbours_Å": {"Co–S": 2.3, "Cr–S": 2.4, "Mg–S": 2.4}, "neighbours": {"Mg": "4 S (2 at 2.40 and 2 at 2.44 Å) [MgS₄ tetrahedron, angles 106 to 113°]", "Co": "6 S (2 at 2.30 and 4 at 2.31 Å) [CoS₆ octahedron, angles 81 to 99°]", "Cr": "6 S (4 at 2.40 and 2 at 2.41 Å) [CrS₆ octahedron, angles 81 to 99°]", "S1": "2 Co at 2.31 Å, 1 Cr at 2.41 Å and 1 Mg at 2.44 Å", "S2": "1 Co at 2.30 Å, 1 Mg at 2.40 Å and 2 Cr at 2.40 Å"}, "shortest_distances_of_other_pairs_Å": {"Co–Co": 3.51, "Co–Cr": 3.53, "Cr–Cr": 3.53}, "lowest_mixture_of_other_formulas": [{"formula": "MgCr2S4", "space_group": "Fd-3m", "share_of_atoms": 0.5, "formation_energy_eV_per_atom": -1.248, "structure_is_from": "the Materials Project"}, {"formula": "Co3S4", "space_group": "Fd-3m", "share_of_atoms": 0.25, "formation_energy_eV_per_atom": -0.541, "structure_is_from": "the Materials Project"}, {"formula": "MgS", "space_group": "Fm-3m", "share_of_atoms": 0.143, "formation_energy_eV_per_atom": -1.677, "structure_is_from": "the Materials Project"}, {"formula": "CoS2", "space_group": "Pa-3", "share_of_atoms": 0.107, "formation_energy_eV_per_atom": -0.46, "structure_is_from": "the Materials Project"}], "energy_above_that_mixture_meV_per_atom": 62}, "notes_on_the_results": {"notes": ["Through its 4 S, Mg shares corners with 6 Co and 6 Cr. Through its 6 S, Co shares edges with 2 Co and 4 Cr, and corners with 6 Mg. Through its 6 S, Cr shares edges with 4 Co and 2 Cr, and corners with 6 Mg.", "The formation energy is relative to hcp Mg, ferromagnetic fcc Co (lower in r²SCAN than its usual form), antiferromagnetic bcc Cr and orthorhombic S₈.", "Without a U, the gap in r²SCAN of a compound with moments on an open d shell can be several times too narrow."]}, "run_times": {"relaxation_and_ground_state": ["The learned potential PET-OMat, first guess at the structure, which DFT may not use (14 atoms): 8 s on 4 vCPUs (AMD EPYC).", "r²SCAN single point, 8 runs: from 8 s (14 atoms, 48 k-points, light settings) to 27 s (28 atoms, 24 k-points, spin-polarised, light settings) on 4 vCPUs (AMD EPYC), summing to 2.2 min.", "r²SCAN single point, 12 runs (spin-polarised): from 11 s (28 atoms, 24 k-points, light settings) to 29 s (14 atoms, 180 k-points, light settings) on 16 vCPUs (AMD EPYC), summing to 3.3 min.", "r²SCAN relaxation (14 atoms, 48 k-points, spin-polarised, 6 steps): 12 s on 16 vCPUs (AMD EPYC).", "r²SCAN single point with band energies, 3 runs (28 atoms, 90 k-points, spin-polarised): from 31 s (bands at 24 k-points) to 65 s (bands at 59 k-points) on 16 vCPUs (AMD EPYC), summing to 2.2 min.", "Together these used 1.7 vCPU-hours."]}}